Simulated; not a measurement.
{"material": "amorphous Hf₂Si₂O₅N₂", "defect": "Os in place of Hf", "method": "These results are calculated by density functional theory, in the hybrid HSE06 unless a key names another functional. The film is modelled by 6 periodic cells, with no surface, which were chosen from 12 for a low energy, a wide gap and few dangling bonds. First the learned potential PET-MAD-S 1.6 quenched them from the melt at about 70 K/ps, with springs to keep hot anions from pairing. r²SCAN then aged each by keeping whichever of over 100 local disturbances lowered it, and r²SCAN+rVV10 relaxed it to zero stress. Plain r²SCAN then relaxed its atoms once more. Each site is a random Hf atom of a cell. The film only relaxes about the defect, and isn't melted or annealed with it, so an impurity that was there during growth may be bonded otherwise. Our plane-wave PAW DFT code relaxed each charge at fixed volume and spin, first in r²SCAN (500 eV) from distorted starts and from the neighbouring charges' structures, and then in HSE06 (450 eV) from the best of those, at Γ. Spin–orbit coupling and zero-point motion are left out. Charged cells have Kumagai and Oba's correction, and vertical levels that of Gake et al., both in our own code, with the film's dielectric constants from perturbation theory in r²SCAN, at Γ in one to three of its cells.", "known_error": "In our tests, mostly on vacancies, H and main-group guests in oxides and nitrides, a site's thermodynamic level in HSE06 moved by 0.05 eV in VASP at the same structures (root mean square), by 0.2 in a cell four times as large, and by 0.2 with 60% more starts, which moved a mean of six sites by 0.1. Most hardly moved, and a few by 1 eV or more. Those starts moved HSE06's vertical levels by 0.4 eV, and formation energies in both HSE06 and r²SCAN by 0.2, apart from two sites in Si₃N₄. Where we compared them, HSE06's gaps of such cells lay from about 1.5 eV under measured ones (SiO₂ and AlN) to about 1 over (Nb₂O₅), so whether a level near an edge is in a real film's gap isn't settled.", "check_against_measurements": "We found no measured level of an identified defect in an amorphous nitride. In HSE06, eleven vertical levels in amorphous oxides were 0.9 eV from measured absorption, photoemission and detrapping energies (root mean square), which misses our bar of 0.6, though an absorption also has the attraction that these leave out. The error in a change was 1.2 eV, against 2.1 for predicting none. HSE06's thermodynamic levels in two silicate glasses failed against redox potentials in melts: under 80% of pairs were in order, and changes were worse than predicting none. A melt compensates each charge and these cells don't, and the errors follow the defect's charge, by about 1 eV for each unit.", "definitions": "A level is the Fermi level at which two relaxed charges are equal in energy, whatever barrier lies between them. A vertical level keeps the atoms of its first charge, and has no attraction between electron and hole. Each method's edges are its own highest filled and lowest empty levels of the same cell with nothing added. They can be tail states, and they and the film's own traps can lie on the miscoordinated atoms that a fast quench leaves. U is the level at which a charge gains an electron less that at which it loses one. It is given only at sites where every carrier is on or beside the defect, and the spin on the Os changes in both steps with no bond between anions made or broken, so its mean needn't be the difference of the mean levels. A carrier counts as spread if under about half of it lies in a sphere of 15 atoms' volume. So small a cell can't hold a shallow, hydrogen-like state. A state with no unpaired electron is spin-restricted. Each method has its own state of each charge, which is the lowest that it found, except that one with a spread carrier has to be 0.7 eV lower to count, and one with a carrier trapped elsewhere 0.5 eV. Charges that weren't tried can be lower, as the film itself can trap further carriers. A bond is any contact within 0.45 Å of the covalent radii's sum that no third atom bridges at over 80°. Formation energies have the Fermi level at the method's own valence edge, and exchange atoms with hcp Os and hcp Hf. They leave out what the glass itself gained, where undoing the defect shows a gain. If the Os held all the change, its formal valence would be the charge plus 4. An atom's spin or share is that in its Voronoi cell.", "charges_tried": ["+2", "+1", "0", "−1", "−2"], "site": "2 of 6", "place_angstrom": [0.25, 1.92, 4.17], "bonds_of_the_Hf_that_was_there_in_r2scan": "O at 1.97, N at 2.00, N at 2.10, O at 2.24, O at 2.25 Å", "the_host_cells_atoms_by_number_of_bonds_in_r2scan": {"Hf": {"5": 5, "6": 8, "7": 7}, "N": {"3": 13, "4": 7}, "O": {"2": 19, "3": 27, "4": 4}, "Si": {"4": 20}}, "structure_before_relaxing_made_from_the_r2scan_host": {"lattice_angstrom": [[11.455, 0.449, -0.121], [0.453, 11.034, -0.232], [-0.119, -0.224, 11.105]], "positions_angstrom": {"Hf1": [3.42, 9.98, 8.93], "Hf2": [8.61, 2.33, 2.65], "Hf3": [7.91, 3.06, 6.14], "Hf4": [-0.2, 7.0, 1.95], "Hf5": [10.84, 3.93, 0.81], "Hf6": [9.55, 0.52, 7.88], "Hf7": [0.76, 9.98, 2.59], "Hf8": [3.11, 8.39, 0.63], "Hf9": [9.37, 10.28, 3.95], "Hf10": [5.69, 11.09, 10.83], "Hf11": [2.98, 0.39, 5.94], "Hf12": [1.41, 6.32, 4.52], "Hf13": [5.5, 1.24, 3.21], "Hf14": [6.29, 0.53, 7.94], "Hf15": [3.27, 5.1, 10.76], "Hf16": [2.29, 0.94, 0.86], "Hf17": [9.76, 4.88, 4.41], "Hf18": [0.36, 7.86, 10.0], "Hf19": [6.05, 4.34, 3.21], "N20": [8.46, 10.96, 8.68], "N21": [3.08, 7.4, 5.21], "N22": [2.16, 9.98, 4.39], "N23": [2.19, 0.65, 9.81], "N24": [6.29, 5.25, 1.44], "N25": [8.78, 5.88, 8.66], "N26": [7.44, 10.06, -0.13], "N27": [10.71, 1.06, 9.57], "N28": [4.09, 0.1, 4.29], "N29": [2.78, 10.25, 1.85], "N30": [2.93, 9.82, 6.92], "N31": [2.13, 4.4, 4.07], "N32": [8.01, 3.86, 4.06], "N33": [10.63, 3.36, 5.56], "N34": [4.58, 7.02, 0.16], "N35": [9.26, 3.08, 7.87], "N36": [-0.98, 0.41, 3.71], "N37": [7.49, 3.8, 10.07], "N38": [7.73, 6.61, -0.03], "N39": [6.3, 3.1, 7.65], "O40": [0.54, 2.04, 8.01], "O41": [11.2, 4.92, 7.79], "O42": [0.82, 2.33, 11.0], "O43": [6.53, 8.11, 1.75], "O44": [3.91, 3.89, 6.26], "O45": [6.66, 2.59, 2.12], "O46": [4.42, 1.39, 6.95], "O47": [11.1, 9.52, 8.19], "O48": [9.49, 1.88, 0.83], "O49": [5.96, 2.63, 5.14], "O50": [1.79, 2.24, 2.57], "O51": [4.78, 4.09, 9.86], "O52": [4.21, 9.72, 10.9], "O53": [8.69, 5.34, 6.08], "O54": [2.98, 4.32, 1.33], "O55": [10.85, 6.48, 3.82], "O56": [11.58, 5.56, 1.39], "O57": [7.63, 0.85, 3.7], "O58": [8.05, 1.13, 6.52], "O59": [10.55, 3.53, 2.95], "O60": [0.82, 8.05, 5.99], "O61": [8.17, 8.98, 4.8], "O62": [8.71, 8.35, 9.28], "O63": [10.08, 4.25, 10.18], "O64": [1.64, 4.99, 6.46], "O65": [6.53, 10.06, 6.5], "O66": [4.14, 8.42, 3.0], "O67": [2.09, 8.86, 9.95], "O68": [10.26, 7.17, 10.86], "O69": [8.84, 4.33, 1.4], "O70": [5.84, 1.65, 9.82], "O71": [10.96, 9.1, 3.27], "O72": [1.96, 2.2, 5.59], "O73": [1.64, 7.04, 2.75], "O74": [5.02, 5.92, 3.86], "O75": [0.81, 6.73, 8.41], "O76": [0.7, 11.24, 0.86], "O77": [10.0, 7.54, 6.67], "O78": [10.16, 10.33, -0.39], "O79": [4.31, 3.11, 3.25], "O80": [2.22, 4.58, 9.08], "O81": [7.4, 7.52, 6.89], "O82": [6.23, 10.66, 1.88], "O83": [4.2, 1.37, 1.28], "O84": [5.68, 8.14, 5.05], "O85": [5.38, 10.52, 8.83], "O86": [10.32, 10.22, 5.98], "O87": [8.74, 9.53, 2.18], "O88": [1.95, 6.81, -0.15], "O89": [0.68, 8.61, 1.0], "Si90": [4.51, 7.39, 4.28], "Si91": [2.3, 8.82, 5.71], "Si92": [6.16, 6.86, 0.78], "Si93": [6.97, 8.68, 5.82], "Si94": [10.39, 0.79, 0.0], "Si95": [8.6, 9.83, 9.92], "Si96": [8.82, 6.91, 10.03], "Si97": [7.32, 9.5, 1.47], "Si98": [8.88, 4.2, 9.13], "Si99": [0.72, 1.46, 9.56], "Si100": [10.81, 3.46, 7.26], "Si101": [5.08, 2.83, 6.51], "Si102": [8.71, 6.62, 7.13], "Si103": [3.57, 9.97, 3.29], "Si104": [2.44, 3.81, 5.62], "Si105": [7.65, 4.93, 0.45], "Si106": [1.17, 5.21, 8.08], "Si107": [10.91, 8.87, 6.72], "Si108": [6.04, 3.24, 9.4], "Si109": [2.82, 3.57, 2.73], "Os110": [0.25, 1.92, 4.17]}}, "gap_in_hse06_ev": 4.17, "gap_in_r2scan_ev": 3.25, "levels": [{"charges": "+2/+1", "above_valence_edge_in_hse06_ev": 1.64, "below_conduction_edge_in_hse06_ev": 2.54, "above_valence_edge_in_r2scan_ev": 1.1}, {"charges": "+1/0", "above_valence_edge_in_hse06_ev": 2.28, "below_conduction_edge_in_hse06_ev": 1.89, "above_valence_edge_in_r2scan_ev": 1.67}, {"charges": "0/−1", "above_valence_edge_in_hse06_ev": 2.29, "below_conduction_edge_in_hse06_ev": 1.89, "above_valence_edge_in_r2scan_ev": 1.5}, {"charges": "−1/−2", "above_valence_edge_in_hse06_ev": 2.28, "below_conduction_edge_in_hse06_ev": 1.89, "above_valence_edge_in_r2scan_ev": 1.64}, {"charges": "0/−2", "above_valence_edge_in_hse06_ev": 2.28, "below_conduction_edge_in_hse06_ev": 1.89, "above_valence_edge_in_r2scan_ev": 1.57}], "vertical_levels": [{"from_charge": "+2", "to_charge": "+1", "above_valence_edge_in_hse06_ev": 2.55, "below_conduction_edge_in_hse06_ev": 1.63}, {"from_charge": "+1", "to_charge": "+2", "above_valence_edge_in_hse06_ev": 0.74, "below_conduction_edge_in_hse06_ev": 3.44}, {"from_charge": "+1", "to_charge": "0", "above_valence_edge_in_hse06_ev": 3.53, "below_conduction_edge_in_hse06_ev": 0.64}, {"from_charge": "0", "to_charge": "+1", "above_valence_edge_in_hse06_ev": 1.21, "below_conduction_edge_in_hse06_ev": 2.96}, {"from_charge": "0", "to_charge": "−1", "above_valence_edge_in_hse06_ev": 3.84, "below_conduction_edge_in_hse06_ev": 0.33}, {"from_charge": "−1", "to_charge": "0", "above_valence_edge_in_hse06_ev": 0.54, "below_conduction_edge_in_hse06_ev": 3.63}, {"from_charge": "−1", "to_charge": "−2", "above_valence_edge_in_hse06_ev": 3.19, "below_conduction_edge_in_hse06_ev": 0.98}, {"from_charge": "−2", "to_charge": "−1", "above_valence_edge_in_hse06_ev": 1.39, "below_conduction_edge_in_hse06_ev": 2.78}], "u_by_charge_in_hse06_ev": {"+1": 0.64, "0": 0.01, "−1": -0.01}, "states_in_hse06": [{"charge": "+2", "unpaired_electrons": 0, "carriers": "on or beside the defect", "lowest_of_the_charges_tried_at_fermi_levels": "below 1.64 eV", "formation_energy_in_r2scan_ev": 5.16, "correction_included_in_hse06_ev": 0.33, "bonds_of_the_added_Os": "N at 1.63, O at 1.95, N at 1.96, O at 2.06, O at 2.21, N at 2.52 Å", "unpaired_electrons_tried_in_either_method": [0, 2], "starts": {"HSE06": 1, "r²SCAN": 9}, "largest_force_ev_per_angstrom": 0.029, "relaxed_positions_of_atoms_that_moved_over_0.15_angstrom": {"Hf2": [8.64, 2.5, 2.61], "Hf4": [-0.68, 7.24, 1.97], "Hf5": [10.88, 4.08, 0.83], "Hf6": [9.51, 0.43, 7.99], "Hf7": [0.97, 9.73, 2.58], "Hf8": [3.26, 8.38, 0.45], "Hf9": [9.07, 10.07, 4.01], "Hf10": [5.67, 11.13, 10.6], "Hf11": [2.85, 0.37, 5.84], "Hf12": [1.23, 6.39, 4.46], "Hf13": [5.36, 1.18, 3.18], "N20": [8.37, 11.02, 8.8], "N21": [2.96, 7.25, 5.27], "N22": [2.26, 9.81, 4.38], "N26": [7.4, 10.37, 0.19], "N29": [2.94, 10.07, 1.81], "N31": [1.99, 4.37, 4.02], "N33": [10.79, 3.48, 5.52], "N36": [0.19, 0.76, 3.97], "O43": [6.35, 8.25, 1.63], "O44": [4.02, 3.93, 6.11], "O45": [6.69, 2.46, 2.26], "O48": [9.73, 2.01, 0.92], "O49": [5.97, 2.45, 5.04], "O52": [4.32, 9.63, 10.72], "O55": [10.65, 6.65, 3.88], "O56": [11.36, 5.83, 1.46], "O57": [8.8, 1.02, 3.86], "O61": [8.0, 8.54, 4.68], "O62": [8.4, 8.48, 9.5], "O65": [6.77, 10.06, 6.37], "O66": [4.25, 8.27, 3.17], "O71": [10.81, 9.47, 3.36], "O73": [1.3, 7.49, 2.9], "O74": [5.05, 5.84, 4.03], "O76": [0.77, 11.15, 0.97], "O78": [10.05, 10.48, -0.24], "O82": [7.1, 10.56, 2.82], "O83": [4.35, 1.05, 1.38], "O84": [5.45, 8.06, 5.45], "O85": [5.36, 10.51, 8.66], "O86": [10.06, 10.1, 5.99], "O87": [8.89, 8.86, 2.05], "O89": [0.48, 8.58, 0.95], "Si90": [4.46, 7.27, 4.49], "Si93": [6.92, 8.54, 5.87], "Si95": [8.5, 9.97, 10.12], "Si97": [7.43, 9.44, 1.64], "Si103": [3.65, 9.79, 3.32], "Os110": [0.5, 2.35, 4.22]}}, {"charge": "+1", "unpaired_electrons": 1, "carriers": "on or beside the defect", "lowest_of_the_charges_tried_at_fermi_levels": "above 1.64 eV and below 2.28 eV", "formation_energy_in_r2scan_ev": 6.25, "correction_included_in_hse06_ev": 0.02, "bonds_of_the_added_Os": "N at 1.70, O at 1.96, N at 2.02, O at 2.08, O at 2.28 Å", "atoms_with_most_spin": [{"atom": "Os110", "spin": 0.52}, {"atom": "N36", "spin": 0.32, "from_the_added_atom_angstrom": 1.7, "bonds": "Os at 1.70, Hf at 2.27 Å"}], "other_minima": [{"uncorrected_energy_over_this_in_hse06_ev": 0.78, "unpaired_electrons": 3}], "unpaired_electrons_tried_in_either_method": [1, 3], "starts": {"HSE06": 2, "r²SCAN": 12}, "largest_force_ev_per_angstrom": 0.04, "relaxed_positions_of_atoms_that_moved_over_0.15_angstrom": {"Hf2": [8.64, 2.48, 2.61], "Hf4": [-0.65, 7.24, 1.96], "Hf6": [9.51, 0.41, 7.97], "Hf7": [0.97, 9.78, 2.62], "Hf8": [3.22, 8.38, 0.42], "Hf9": [9.08, 10.04, 4.0], "Hf10": [5.66, 11.11, 10.58], "Hf11": [2.76, 0.39, 5.77], "Hf12": [1.26, 6.37, 4.44], "Hf13": [5.37, 1.17, 3.16], "N20": [8.36, 11.01, 8.79], "N21": [2.98, 7.24, 5.3], "N22": [2.3, 9.75, 4.36], "N26": [7.4, 10.36, 0.18], "N29": [2.94, 10.04, 1.8], "N36": [0.21, 0.63, 4.07], "O43": [6.35, 8.24, 1.61], "O44": [4.03, 3.93, 6.11], "O45": [6.7, 2.45, 2.24], "O46": [4.35, 1.32, 6.79], "O48": [9.72, 1.99, 0.9], "O49": [5.97, 2.43, 5.03], "O50": [1.91, 2.27, 2.46], "O52": [4.31, 9.61, 10.69], "O55": [10.68, 6.62, 3.88], "O56": [11.36, 5.82, 1.45], "O57": [8.75, 0.98, 3.83], "O61": [7.99, 8.52, 4.66], "O62": [8.39, 8.47, 9.49], "O65": [6.79, 10.07, 6.34], "O66": [4.3, 8.26, 3.19], "O71": [10.82, 9.41, 3.35], "O72": [2.03, 2.35, 5.6], "O73": [1.33, 7.48, 2.88], "O74": [5.1, 5.84, 4.06], "O76": [0.77, 11.15, 0.95], "O78": [10.05, 10.46, -0.26], "O82": [7.08, 10.54, 2.81], "O83": [4.36, 1.03, 1.36], "O84": [5.46, 8.05, 5.49], "O85": [5.35, 10.5, 8.64], "O86": [10.05, 10.07, 5.98], "O87": [8.89, 8.86, 2.04], "O89": [0.5, 8.59, 0.94], "Si90": [4.48, 7.26, 4.51], "Si93": [6.93, 8.55, 5.87], "Si95": [8.49, 9.96, 10.1], "Si97": [7.43, 9.43, 1.62], "Si101": [5.07, 2.73, 6.38], "Si103": [3.68, 9.76, 3.3], "Si104": [2.53, 3.94, 5.56], "Os110": [0.47, 2.3, 4.23]}}, {"charge": "0", "unpaired_electrons": 2, "carriers": "on or beside the defect", "lowest_of_the_charges_tried_at_fermi_levels": "above 2.28 eV and below 2.28 eV", "formation_energy_in_r2scan_ev": 7.93, "bonds_of_the_added_Os": "N at 1.80, O at 2.02, N at 2.03, O at 2.09, O at 2.26, N at 2.51 Å", "atoms_with_most_spin": [{"atom": "Os110", "spin": 1.15}, {"atom": "N36", "spin": 0.43, "from_the_added_atom_angstrom": 1.8, "bonds": "Os at 1.80, Hf at 2.17, Hf at 2.38 Å"}], "other_minima": [{"uncorrected_energy_over_this_in_hse06_ev": 0.27, "unpaired_electrons": 2}, {"uncorrected_energy_over_this_in_hse06_ev": 0.97, "unpaired_electrons": 4}], "unpaired_electrons_tried_in_either_method": [0, 2, 4], "starts": {"HSE06": 4, "r²SCAN": 17}, "largest_force_ev_per_angstrom": 0.035, "relaxed_positions_of_atoms_that_moved_over_0.15_angstrom": {"Hf4": [-0.5, 7.22, 1.97], "Hf7": [0.95, 10.01, 2.74], "Hf8": [3.17, 8.41, 0.46], "Hf9": [9.21, 9.97, 3.98], "Hf10": [5.68, 11.09, 10.61], "Hf11": [2.53, 0.37, 5.63], "Hf12": [1.27, 6.35, 4.46], "Hf13": [5.35, 1.15, 3.21], "Hf14": [6.27, 0.52, 7.79], "N21": [3.04, 7.18, 5.32], "N22": [2.32, 9.58, 4.33], "N26": [7.46, 10.36, 0.18], "N28": [3.97, 0.03, 4.21], "N29": [2.9, 10.08, 1.81], "N30": [2.76, 9.87, 6.86], "N36": [0.58, 0.67, 4.31], "N39": [6.27, 2.98, 7.54], "O43": [6.43, 8.24, 1.63], "O44": [4.11, 3.97, 6.13], "O45": [6.7, 2.41, 2.25], "O46": [4.31, 1.29, 6.79], "O48": [9.62, 1.95, 0.79], "O49": [5.96, 2.38, 5.04], "O50": [1.96, 2.33, 2.44], "O52": [4.28, 9.65, 10.73], "O55": [10.7, 6.56, 3.88], "O56": [11.35, 5.77, 1.42], "O57": [8.97, 0.83, 3.65], "O61": [8.04, 8.51, 4.65], "O62": [8.41, 8.46, 9.47], "O65": [6.83, 10.04, 6.36], "O66": [4.3, 8.21, 3.12], "O71": [10.97, 9.3, 3.4], "O72": [2.12, 2.42, 5.67], "O73": [1.42, 7.2, 2.8], "O74": [5.16, 5.83, 4.04], "O82": [7.08, 10.55, 2.81], "O83": [4.36, 1.04, 1.37], "O84": [5.49, 8.09, 5.4], "O85": [5.38, 10.47, 8.66], "O86": [10.12, 10.06, 5.97], "O87": [8.97, 8.93, 2.06], "Si90": [4.51, 7.24, 4.47], "Si91": [2.33, 8.65, 5.77], "Si95": [8.52, 9.96, 10.07], "Si97": [7.48, 9.46, 1.64], "Si101": [5.03, 2.67, 6.38], "Si103": [3.68, 9.71, 3.28], "Si104": [2.59, 3.98, 5.62], "Os110": [0.61, 2.47, 4.24]}}, {"charge": "−1", "unpaired_electrons": 3, "carriers": "on or beside the defect", "formation_energy_in_r2scan_ev": 9.43, "correction_included_in_hse06_ev": 0.22, "bonds_of_the_added_Os": "N at 1.83, N at 1.94, O at 2.23, O at 2.32 Å", "atoms_with_most_spin": [{"atom": "Os110", "spin": 2.03}, {"atom": "N36", "spin": 0.27, "from_the_added_atom_angstrom": 1.8, "bonds": "Os at 1.83, Hf at 2.24, Hf at 2.30, Hf at 2.54 Å"}, {"atom": "N33", "spin": 0.12, "from_the_added_atom_angstrom": 1.9, "bonds": "Si at 1.71, Os at 1.94, Hf at 2.10, Hf at 2.75 Å"}, {"atom": "O59", "spin": 0.12, "from_the_added_atom_angstrom": 2.3, "bonds": "Hf at 2.05, Hf at 2.16, Hf at 2.21, Os at 2.32 Å"}], "other_minima": [{"uncorrected_energy_over_this_in_hse06_ev": 0.03, "unpaired_electrons": 1}, {"uncorrected_energy_over_this_in_hse06_ev": 0.16, "unpaired_electrons": 1}, {"uncorrected_energy_over_this_in_hse06_ev": 0.74, "unpaired_electrons": 5, "carriers": "some trapped elsewhere in the film"}], "unpaired_electrons_tried_in_either_method": [1, 3, 5], "starts": {"HSE06": 4, "r²SCAN": 27}, "largest_force_ev_per_angstrom": 0.042, "relaxed_positions_of_atoms_that_moved_over_0.15_angstrom": {"Hf5": [10.89, 3.87, 0.95], "Hf11": [2.77, 0.49, 5.8], "N31": [2.23, 4.53, 4.04], "N36": [-1.07, 0.34, 3.81], "O50": [1.89, 2.4, 2.35], "O52": [4.26, 9.64, 10.77], "O54": [3.08, 4.5, 1.33], "O59": [10.51, 3.39, 3.03], "O61": [8.13, 8.81, 4.72], "O65": [6.73, 10.04, 6.52], "O72": [1.85, 2.35, 5.61], "O84": [5.61, 8.17, 5.23], "Os110": [-0.03, 1.52, 4.74]}}, {"charge": "−2", "unpaired_electrons": 2, "carriers": "on or beside the defect", "lowest_of_the_charges_tried_at_fermi_levels": "above 2.28 eV", "formation_energy_in_r2scan_ev": 11.06, "correction_included_in_hse06_ev": 0.72, "bonds_of_the_added_Os": "N at 1.89, N at 1.95, O at 2.23 Å", "atoms_with_most_spin": [{"atom": "Os110", "spin": 1.59}, {"atom": "N36", "spin": 0.17, "from_the_added_atom_angstrom": 1.9, "bonds": "Os at 1.89, Hf at 2.19, Hf at 2.23, Hf at 2.57 Å"}], "other_minima": [{"uncorrected_energy_over_this_in_hse06_ev": 0.31, "unpaired_electrons": 2}, {"uncorrected_energy_over_this_in_hse06_ev": 0.56, "unpaired_electrons": 4, "carriers": "some trapped elsewhere in the film"}], "unpaired_electrons_tried_in_either_method": [0, 2, 4], "starts": {"HSE06": 4, "r²SCAN": 24}, "largest_force_ev_per_angstrom": 0.037, "relaxed_positions_of_atoms_that_moved_over_0.15_angstrom": {"Hf11": [2.73, 0.48, 5.85], "Hf17": [9.91, 4.7, 4.32], "N36": [-1.07, 0.29, 3.91], "O40": [0.58, 2.12, 8.14], "O50": [1.92, 2.39, 2.38], "O54": [3.07, 4.52, 1.36], "O59": [10.46, 3.37, 2.94], "O61": [8.11, 8.8, 4.7], "O65": [6.74, 10.0, 6.56], "O72": [1.89, 2.37, 5.76], "O84": [5.6, 8.18, 5.22], "O86": [10.15, 10.09, 6.0], "Os110": [0.08, 1.29, 5.03]}}]}